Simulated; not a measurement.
{"title": "Infrared bands before and after a step. BH₃(g) → BH₂* + H*, at neighbouring atoms of two dimers in one row (bare Si and bare Ge) on Si(001)-2×1", "sort": "dissociative adsorption", "process": "epitaxy on Si from the vapour, or its doping, pretreatment or contamination", "equation": "BH₃(g) → BH₂* + H*", "surface": "Si(001)-2×1: rows of dimers, eight to a cell. It is clean. The site is neighbouring atoms of two dimers in one row (Si and Ge), which are bare. In the equation, * marks a group on the surface.", "molecules": ["borane"], "series": [{"series": "dissociative adsorption, as the site's atoms change (reaction: BH₃(g) → BH₂* + H*; crystal: Si; face: (001)-2×1; cover of the other sites: none; site: neighbouring atoms of two dimers in one row)", "what_changes": "the site's atoms", "here": "at neighbouring atoms of two dimers in one row (bare Si and bare Ge)"}, {"series": "dissociative adsorption, as the reaction changes (crystal: Si; face: (001)-2×1; cover of the other sites: none; at neighbouring atoms of two dimers in one row (bare Si and bare Ge))", "what_changes": "the reaction", "here": "BH₃(g) → BH₂* + H*"}, {"series": "dissociative adsorption, as the site changes (reaction: BH₃(g) → BH₂* + H*; crystal: Si; face: (001)-2×1; cover of the other sites: none; site's atoms: Si and Ge)", "what_changes": "the site", "here": "at neighbouring atoms of two dimers in one row (bare Si and bare Ge)"}], "method": {"structures": "The slab has 7 atomic layers, and was built at the bulk's r²SCAN+rVV10 lattice constants. Its lowest two layers are held, as is the underside's ending of H. The top's reconstruction and cover were chosen, and weren't tested against others. A learned potential (or in a few steps a rule) proposed the step's product, and r²SCAN+rVV10 in our DFT code relaxed it and the surface before the step. Lower forms may exist. The periodic cell is 15.37 by 15.37 Å at 90°, with about 10 Å of vacuum along z. For this record each method relaxed all but the 64 held atoms again, in that same cell, by our quasi-Newton optimiser on VASP's forces, to 0.015 eV/Å unless a doubt says otherwise.", "dft": "Plane-wave PAW DFT in VASP 6.6.1, with a cutoff of 520 eV, the single k-point (0.25, 0.25), Gaussian smearing of 0.02 eV, a dipole correction, and no spin unless a note says so. A value is r²SCAN+rVV10's unless it names another method.", "vibrations": "Each method's force constants are from central differences of its forces, at ±0.03 Å, or ±0.015 Å for an H on C, N, O, F or another H. Only the atoms whose positions are listed move: the added and the reacting groups, some other groups whose bond to H the step stretches, shortens or turns, and some of the atoms that hold them. The others are held in place, and atoms that a translation of the slab relates share their constants.", "bands": "A band gathers nearby modes with one assignment, and gives their summed intensity and their mean wavenumber, weighted by the intensities of r²SCAN+rVV10's modes. Another method's modes, and those with every moving H replaced by D, are matched by overlap, and left out where that is poor. Modes under 300 cm⁻¹ aren't given, nor the slab's own, nor most that are dark because like groups move out of phase. A band's coupling is the kinetic energy that the held neighbours would have as free masses, as a share of its own. It's stated from 4%, where the band is less sure, and the band is left out from 8%, or from 30% for a ligand's own motion. Some that are given still lie among the slab's own phonons, and would mix with them.", "assignments": "Our code makes the assignments, by each bond's share of the potential energy and the bends' kinetic energies. Shares are rough for bends, and for bonds in a ring or a bridge, so a name with a share under half is unsure too. “On” lists a group's bonded neighbours, and a dash says nothing of a bond's order. Symmetric and antisymmetric compare a bridge's bonds to like atoms, and otherwise the like bonds of the atom that is named first. A force constant is the Cartesian one between the bond's two atoms, along the bond, and not a valence one.", "intensities": "An intensity is the usual double-harmonic one, per mole of cells, for only the named directions of the field. The normal one is from the slope of the whole cell's dipole, so it includes the slab's screening, and is that for a field in the vacuum. That slope is found from the forces in fields of ±0.1 V/Å. No in-plane one is given for a structure with spin, a gap under 0.5 eV or Born charges that failed our checks, where a band that looks weak may be strong for a field along the surface.", "anharmonicity": "“With anharmonicity” is an estimate for stretches of H, which takes each bond as a Morse oscillator whose exponent is from DFT's forces at ±0.06 Å, with one exponent for all of a carbon's H. It's rough for hydrogen-bonded groups."}, "known_errors": ["Against 31 measured bands of groups on semiconductors, r²SCAN+rVV10's wavenumbers (with anharmonicity for stretches of H, and otherwise harmonic) are a median 0.6% off, or 12 cm⁻¹, with 12 too high. 30 are within 6%, and the worst is 7% off. Of 23 differences of 20 cm⁻¹ or more between like bands, 23 have the right sign, and their median error is 30%. That passed our marks, which were a median of 2.5%, nine in ten within 6%, four signs in five, and differences to 50%.", "Intensities weren't checked on surfaces. In 21 measured bands of 8 small gases, r²SCAN+rVV10's are a median 18% off, and lie between 0.7 and 1.6 times the measured ones, which are themselves unsure by 10 to 20%.", "On 10 structures, letting one more shell of atoms move moved the bands above 1200 cm⁻¹ by a median of under 0.1% (at most 0.9%), and moved or split the lower ones by a median 0.7% (at most 7.4%). The former's intensities of over 10 km/mol changed by a median of under 1% (at most 87%).", "On 10 structures, a cutoff of 800 eV with finer grids (or on a metal a finer k-mesh and semicore shells) moved the bands above 1200 cm⁻¹ by a median 0.4% (at most 0.9%), and moved or split the lower ones by a median 0.2% (at most 2.1%). The former's intensities of over 10 km/mol changed by a median 3% (at most 25%).", "Wavenumbers are unscaled, and are for this one structure at rest, with its periodic images moving in phase. Overtones, Fermi resonances, line widths, temperature, other conformers and sites, and coupling to groups that are held are all left out."], "after_the_step": {"moving_atoms": "BGeSiH₃", "modes_given": "9 of 18", "bands": [{"assignment": "antisymmetric B–H stretch of BH₂ on Ge", "at": "B145", "modes": 1, "harmonic_per_cm": {"r²SCAN+rVV10": 2688}, "with_anharmonicity_per_cm": 2589, "harmonic_with_D_per_cm": 2013, "normal_intensity_km_per_mol": {"r²SCAN+rVV10": 3.2}, "bond_Å": {"r²SCAN+rVV10": 1.19}, "force_constant_eV_per_Å2": 22.8}, {"assignment": "symmetric B–H stretch of BH₂ on Ge", "at": "B145", "modes": 1, "harmonic_per_cm": {"r²SCAN+rVV10": 2576}, "with_anharmonicity_per_cm": 2476, "harmonic_with_D_per_cm": 1861, "normal_intensity_km_per_mol": {"r²SCAN+rVV10": 18}, "bond_Å": {"r²SCAN+rVV10": 1.191}, "force_constant_eV_per_Å2": 22.7}, {"assignment": "Si–H stretch of SiH on three Si", "at": "Si11", "modes": 1, "harmonic_per_cm": {"r²SCAN+rVV10": 2159}, "with_anharmonicity_per_cm": 2078, "harmonic_with_D_per_cm": 1553, "normal_intensity_km_per_mol": {"r²SCAN+rVV10": 9.5}, "bond_Å": {"r²SCAN+rVV10": 1.492}, "force_constant_eV_per_Å2": 16.1}, {"assignment": "scissor of BH₂ on Ge", "at": "B145", "modes": 1, "harmonic_per_cm": {"r²SCAN+rVV10": 1112}, "harmonic_with_D_per_cm": 846, "normal_intensity_km_per_mol": {"r²SCAN+rVV10": 17}}, {"assignment": "wag of BH₂ on Ge", "at": "B145", "modes": 1, "harmonic_per_cm": {"r²SCAN+rVV10": 867}, "harmonic_with_D_per_cm": 682, "normal_intensity_km_per_mol": {"r²SCAN+rVV10": 4.7}}, {"assignment": "bend of SiH on three Si", "at": "Si11", "modes": 2, "harmonic_per_cm": {"r²SCAN+rVV10": 631}, "range_per_cm": [627, 634], "harmonic_with_D_per_cm": 461, "normal_intensity_km_per_mol": {"r²SCAN+rVV10": 0.0}}, {"assignment": "rock of BH₂ on Ge", "at": "B145", "modes": 1, "harmonic_per_cm": {"r²SCAN+rVV10": 624}, "harmonic_with_D_per_cm": 479, "normal_intensity_km_per_mol": {"r²SCAN+rVV10": 0.1}}, {"assignment": "Ge–B stretch of BH₂ on Ge", "at": "B145", "modes": 1, "harmonic_per_cm": {"r²SCAN+rVV10": 572}, "harmonic_with_D_per_cm": 528, "normal_intensity_km_per_mol": {"r²SCAN+rVV10": 2.3}, "bond_Å": {"r²SCAN+rVV10": 2.002}, "force_constant_eV_per_Å2": 11.9}], "positions_Å": "Si11 8.44 7.66 13.76; Ge15 8.40 11.58 13.78; B145 7.49 10.90 15.42; H146 7.81 7.64 15.11; H147 6.32 11.12 15.54; H148 8.07 10.18 16.17"}, "difference_spectrum": {"about": "r²SCAN+rVV10's harmonic spectrum of the moving groups alone, after the step less before, for a field along the normal, with Gaussian lines 20 cm⁻¹ wide at half height. These are its largest peaks above 950 cm⁻¹ that come from the bands given, each as the km/mol of one line of the same height. A band that only shifts makes a loss beside a gain, though one of the two can be too low or too weak to be listed. Gases aren't included. Nor are any groups that were held, whose intensities can change by as much or more, as an adsorbate screens or turns them.", "peaks": [{"per_cm": 2688, "gain": 3.2, "mostly": "antisymmetric B–H stretch of BH₂ on Ge"}, {"per_cm": 2576, "gain": 18, "mostly": "symmetric B–H stretch of BH₂ on Ge"}, {"per_cm": 2159, "gain": 9.5, "mostly": "Si–H stretch of SiH on three Si"}, {"per_cm": 1112, "gain": 17, "mostly": "scissor of BH₂ on Ge"}]}, "notes": ["rev-vdW-DF2 gives no values after the step. It relaxed to another structure than r²SCAN+rVV10's, in which Si27–B145 formed.", "PBEsol gives no values after the step. It relaxed to another structure than r²SCAN+rVV10's, in which Si27–B145 formed.", "No bands were calculated before the step, where the reacting site has only bare atoms."], "run_times": ["r²SCAN+rVV10 relaxation in VASP, after a rough warm-up in PBEsol (148 atoms): 1,787 s on 32 vCPUs (AMD EPYC).", "r²SCAN+rVV10 force constants and dipole derivatives by finite differences in VASP, after a rough warm-up in PBEsol, 2 runs (148 atoms): 5,965 to 11,837 s each on 32 vCPUs (AMD EPYC).", "r²SCAN+rVV10 forces in two fields along the normal in VASP, after a rough warm-up in PBEsol (148 atoms): 1,018 s on 32 vCPUs (AMD EPYC).", "rev-vdW-DF2 relaxation in VASP, after a rough warm-up in PBEsol (148 atoms): 8,166 s on 16 vCPUs (Intel Xeon).", "rev-vdW-DF2 force constants and dipole derivatives by finite differences in VASP, after a rough warm-up in PBEsol (148 atoms): 12,283 s on 16 vCPUs (Intel Xeon).", "rev-vdW-DF2 forces in two fields along the normal in VASP, after a rough warm-up in PBEsol (148 atoms): 972 s on 16 vCPUs (Intel Xeon).", "PBEsol relaxation in VASP, after a rough warm-up in PBEsol (148 atoms): 3,151 s on 16 vCPUs (Intel Xeon).", "PBEsol force constants and dipole derivatives by finite differences in VASP, after a rough warm-up in PBEsol (148 atoms): 6,303 s on 16 vCPUs (AMD EPYC).", "PBEsol forces in two fields along the normal in VASP, after a rough warm-up in PBEsol (148 atoms): 1,246 s on 16 vCPUs (AMD EPYC)."]}